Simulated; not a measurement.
{"formula": "PdInF6", "space_group": "P-1", "property": "lattice thermal conductivity", "of": {"temperature_K": 300}, "method": {"name": "the phonons' Boltzmann equation with three-phonon, four-phonon and isotope scattering but none by spins, and wave-like tunnelling between branches, on forces from r²SCAN", "program": "The DFT code, phono3py 4.13 and FourPhonon 1.3, with our own scripts for the force constants", "known_error": "In our test of r²SCAN near 300 K on 44 crystals that are bonded in three dimensions, it lay typically 13% above single crystals' measured values and 50% above polycrystals', and one in ten was off by a factor of 2. None of those was a metal or a magnet, or held hydrogen."}, "notes": ["The crystal is taken as perfectly ordered, and any mixing of its elements on one kind of site, as in a solid solution, would usually lower the conductivity, and greatly if their masses differ widely.", "The conductivity is a mean over directions, for the perfect lattice as it is at 0 K, whether or not that survives to this temperature.", "The force constants were fitted to the forces in 86 randomly displaced supercells, with Born charges found by perturbation theory with PBEsol+U, on the crystal as relaxed in that, with a U of 3.5 eV on Pd.", "The forces are those of the antiferromagnetic state that was calculated, at 0 K. Heat that the spins carry is left out, and so is their scattering of phonons. That scattering would lower the lattice's part, above all where the spins are disordered. In our test at 300 K, MnF₂, MnO and MnTe, and NiO and Fe₂O₃ with a U, came out at 0.7 to 1.4 times their measured conductivities, but Cr₂O₃ at 3.4 times.", "The strongest bonds set the cubic forces' share, which says little of a loosely held atom.", "The carriers' medians are weighted by the heat that each mode carries, and that of the free path needn't be the product of the other two. These medians follow whichever modes still carry the heat, so more scattering can raise them.", "Branches are counted from the lowest at each wavevector.", "The phonons' mesh has 1,331 wavevectors, and a listed mode's share of the heat is that of all its equivalent wavevectors together. The modes nearest Γ also stand for the longer waves that the mesh misses, so their shares, and those of the lowest frequencies, depend on the mesh.", "Tunnelling between branches is in the conductivity, and is left out of the shares of the heat and of the medians.", "An element's sites are numbered in the order in which the structure lists them.", "The heat capacity and the diffusivity too are the vibrations' alone.", "Wavevectors q are in the reciprocal axes of the conventional cell.", "The remaining notes are on the crystal's structure and ground state.", "r²SCAN can choose the wrong magnetic order, or give one to a crystal that really has none."], "caution": "The crystal's structure or ground state is in some doubt; see the notes after the results.", "structure": {"cell": {"a": 5.029, "b": 5.09, "c": 5.563, "alpha": 89.71, "beta": 63.46, "gamma": 61.86}, "sites": [["Pd", "1a", 0, 0, 0], ["In", "1g", 0, 0.5, 0.5], ["F", "2i", 0.1456, 0.0948, 0.2445], ["F", "2i", 0.1605, 0.236, 0.7566], ["F", "2i", 0.4917, 0.4103, 0.2561]], "relaxed_in": "r²SCAN", "starting_structure": "a calculated one from the Alexandria database"}, "values": {"conductivity_W_per_m_K": 5.4, "conductivity_by_axis_W_per_m_K": {"a": 4.4, "b": 5.5, "c": 6.5}, "principal_conductivities_W_per_m_K": [4.0, 5.5, 6.8], "isotopically_pure_conductivity_W_per_m_K": 5.4, "conductivity_in_100_nm_grains_W_per_m_K": 4.3, "conductivity_by_axis_within_one_100_nm_grain_W_per_m_K": {"a": 3.5, "b": 4.4, "c": 5.2}, "frequency_below_which_heat_is_carried_in_100_nm_grains_cm-1": {"50%": 62, "90%": 143}, "percent_of_heat_by_the_lowest_three_branches_in_100_nm_grains": 82, "lattice_thermal_diffusivity_mm2_per_s": 2.1, "isochoric_heat_capacity_MJ_per_m3_K": 2.59, "heat_carriers": {"median_free_path_nm": 19, "median_speed_km_per_s": 2.7, "median_lifetime_ps": 6.5, "percent_of_heat_capacity_that_carries_half_the_heat": 2.4}, "frequency_below_which_heat_is_carried_cm-1": {"50%": 56, "90%": 131}, "percent_of_heat_by_frequency_cm-1": {"0 to 20": 8, "20 to 40": 23, "40 to 60": 25, "60 to 80": 21, "80 to 100": 9, "100 to 120": 2, "120 to 140": 4, "140 to 160": 2, "160 to 180": 1, "180 to 200": 1, "over 200": 5}, "percent_of_heat_by_branch": {"1": 32, "2": 32, "3": 22, "4": 1, "5": 1, "6": 2, "7 to 24": 9}, "modes_that_carry_the_most_heat": [{"branch": 3, "at": "q = (0, 0, 1/11)", "equivalent_wavevectors": 2, "frequency_cm-1": 24, "speed_km_per_s": 4.0, "lifetime_ps": 39, "percent_of_heat": 1.2}, {"branch": 3, "at": "q = (0, 1/11, 0)", "equivalent_wavevectors": 2, "frequency_cm-1": 22, "speed_km_per_s": 3.9, "lifetime_ps": 31, "percent_of_heat": 1.0}, {"branch": 2, "at": "q = (1/11, 1/11, 0)", "equivalent_wavevectors": 2, "frequency_cm-1": 21, "speed_km_per_s": 3.2, "lifetime_ps": 41, "percent_of_heat": 0.9}, {"branch": 3, "at": "q = (1/11, 1/11, 0)", "equivalent_wavevectors": 2, "frequency_cm-1": 22, "speed_km_per_s": 3.1, "lifetime_ps": 35, "percent_of_heat": 0.7}, {"branch": 2, "at": "q = (1/11, 0, 0)", "equivalent_wavevectors": 2, "frequency_cm-1": 15, "speed_km_per_s": 2.1, "lifetime_ps": 87, "percent_of_heat": 0.7}, {"branch": 2, "at": "q = (0, 1/11, 0)", "equivalent_wavevectors": 2, "frequency_cm-1": 20, "speed_km_per_s": 3.0, "lifetime_ps": 38, "percent_of_heat": 0.7}, {"branch": 3, "at": "q = (1/11, 0, 1/11)", "equivalent_wavevectors": 2, "frequency_cm-1": 22, "speed_km_per_s": 3.2, "lifetime_ps": 33, "percent_of_heat": 0.7}, {"branch": 2, "at": "q = (1/11, 0, 1/11)", "equivalent_wavevectors": 2, "frequency_cm-1": 19, "speed_km_per_s": 3.1, "lifetime_ps": 35, "percent_of_heat": 0.7}], "heat_capacity_weighted_anharmonic_linewidth_percent_of_frequency": 3.7, "cubic_forces_at_classical_thermal_displacements_percent_of_harmonic": 21, "four_phonon_percent_of_heat_carrying_phonons_scattering": 12, "tunnelling_percent_of_conductivity": 6}, "ground_state": {"method": "r²SCAN", "program": "dft", "energy_above_hull_meV_per_atom": 50, "magnetic_order": "antiferromagnetic"}, "notes_on_the_results": {"notes": ["The direction of the lowest principal value lies 17° from the normal to b and c.", "The conductivity would be 13% higher without four-phonon scattering, and 1% lower in the relaxation-time approximation.", "Our own correction for the longest sound waves, which phono3py's mesh samples poorly, gives 7% of the conductivity.", "The grains' walls are taken to scatter every phonon. The conductivity in grains includes 0.33 W/(m K) of tunnelling, which was calculated again with the walls' scattering added to the modes' widths. The values by axis within one grain include tunnelling.", "Tunnelling isn't calculated again for the mean values without four-phonon scattering and with one isotope of each element, but is held at 0.32 W/(m K).", "By the fitted force constants, the lowest optical mode at Γ is 124 cm⁻¹, moving the atoms mostly along c, with 87% of its kinetic energy on F (79% on F3) and 11% on In; and the lowest mode of the waves that double the cell, at q = (1/2, 0, 0), is 49 cm⁻¹, moving the atoms mostly along c, with 42% of its kinetic energy on In, 34% on Pd and 24% on F (12% on F1 and 12% on F2). A mode can be low because its atoms are heavy, so these shares needn't show which atom is held most loosely.", "A separate calculation of its harmonic spectrum, by frozen waves, found no imaginary mode at its own wavevectors.", "The remaining notes are on the crystal's structure and ground state.", "Without a U, the gap in r²SCAN of a compound with moments on an open d shell can be several times too narrow."]}, "run_times": {"this_property": ["Drawing of randomly displaced supercells: 3 s on 4 vCPUs (Intel Xeon).", "r²SCAN single point, 90 runs (spin-polarised): from 15 s (48 atoms, 12 k-points) to 75 s (80 atoms, 12 k-points) on 16 vCPUs, summing to 43 min.", "PBEsol+U single point, 4 runs (16 atoms, spin-polarised): from 9 s (24 k-points, light settings) to 16 s (48 k-points) on 4 vCPUs (AMD EPYC), summing to 50 s.", "PBEsol+U single point (16 atoms, 192 k-points, spin-polarised): 19 s on 16 vCPUs (AMD EPYC).", "PBEsol+U search for the lowest filling of the orbitals, 2 runs (16 atoms, 12 k-points, spin-polarised, light settings): 5 to 6 s each on 4 vCPUs (AMD EPYC).", "PBEsol+U relaxation (16 atoms, 48 k-points, spin-polarised, 8 steps): 17 s on 16 vCPUs (AMD EPYC).", "PBEsol+U single point with band energies, 3 runs (16 atoms, 192 k-points, spin-polarised): from 18 s (bands at 24 k-points) to 23 s (bands at 45 k-points) on 16 vCPUs (AMD EPYC), summing to 63 s.", "PBEsol+U DFPT permittivity and Born charges with their ground state (16 atoms, 96 k-points, further k-points of its own for the field's response, spin-polarised): 54 s on 16 vCPUs (AMD EPYC).", "phono3py and FourPhonon, phonon Boltzmann transport with three-phonon scattering and randomly sampled four-phonon processes, after a fit of force constants to given forces (8 atoms, 1,331 three-phonon q-points): 14 min on 16 vCPUs (AMD EPYC).", "Together these used 16 vCPU-hours."]}}